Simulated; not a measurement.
{"formula": "La2Pt4AgZn3", "space_group": "P-4m2", "property": "optical response and colour of a metal", "method": {"name": "r²SCAN", "program": "dft", "known_error": "In our tests on 21 metals, its reflectance near 633 nm missed the measured one by 4 percentage points in the median, but by 19 to 28 in copper, TiN and AuAl₂, and in an earlier test by 38 in VN."}, "notes": ["The spectrum is that of independent particles, without local fields or spin–orbit coupling. The free electrons' damping isn't calculated, but taken as 0.1 eV. The transitions between bands are smeared by 0.1 eV, and their lifetimes, which would smooth peaks and dips, are left out.", "A reflectance is a flat surface's at normal incidence, and the colour is that of its mirror reflection in daylight. They and ε are means over polarisations. The film is free-standing and has that mean ε, and the sunlight is AM1.5G. The sphere is far smaller than the wavelength, and a value for a range is a mean over photon energy. The dip is the lowest clear local minimum from 390 to 750 nm, and its place is only rough.", "r²SCAN misplaces the f levels of La, so the transitions from or to them are unreliable.", "The lowest plasmon is taken as the first energy at which ε₁ rises through zero with an ε₂ under 2, or under 5 if that zero is sharp. The strongest peak of energy loss can lie far higher. Over 8 eV ε₁ often grazes zero, so the plasmon can be many eV wide, and another zero could have counted. Its energy hasn't been tested against measurement."], "values": {"unscreened_plasma_energy_of_free_electrons_eV": 3.97, "polarisation_of_plasmon_and_onset": "none, as they are those of the mean ε", "lowest_plasmon_eV": 10.58, "interband_onset_eV": null, "reflectance_percent": {"450 nm": 45, "550 nm": 49, "633 nm": 58, "650 nm": 58}, "permittivity_at_633_nm": {"ε1": -5.6, "ε2": 16}, "dip_in_reflectance": {"wavelength_nm": 500, "reflectance_percent": 43}, "interband_ε2": {"0.5 eV": 69, "0.75 eV": 48, "1 eV": 42, "1.25 eV": 29, "1.5 eV": 23, "2 eV": 15, "3 eV": 13, "5 eV": 6.5}, "plasmonic_quality_−ε1/ε2_at_633_nm": 0.36, "colour_CIELAB": {"L*": 76, "a*": 7, "b*": 5, "C*": 9}, "sunlight_absorbed_by_an_opaque_piece_percent": 40, "daylight_through_a_10_nm_film_percent": 34, "width_of_hyperbolic_range_eV": 0.0, "absorption_of_a_small_sphere_in_water_um2_per_um3": {"400 to 700 nm": 19, "700 to 1350 nm": 5.2}, "mean_interband_ε2_from_800_to_2500_nm": 41}, "structure": {"cell": {"a": 4.15, "c": 11.334}, "sites": [["La", "2g", 0, 0.5, 0.2448], ["Pt", "1a", 0, 0, 0], ["Pt", "1b", 0.5, 0.5, 0], ["Pt", "2g", 0, 0.5, 0.6543], ["Ag", "1c", 0.5, 0.5, 0.5], ["Zn", "1d", 0, 0, 0.5], ["Zn", "2g", 0, 0.5, 0.8741]], "relaxed_in": "r²SCAN", "starting_structure": "a calculated one from the Alexandria database"}, "ground_state": {"method": "r²SCAN", "program": "dft", "energy_above_hull_meV_per_atom": 55, "magnetic_order": "none"}, "notes_on_the_results": {"notes": ["The free electrons' plasma energy is 3.97 eV (4.0 across c and 3.9 along c). The mean ε₁ first rises through zero at 2.41 eV, but with an ε₂ of 11 that is too damped to count as a plasmon. The lowest zero that is sharp, or has little loss, is the plasmon at 10.58 eV.", "Up to 8 eV, the mean ε₂ of the transitions between bands has a local peak of 14 at 2.8 eV. It is already over 1 at 0.3 eV, the lowest energy that is looked at, so no onset is given. A clear window, in which it stays under 1 just above the plasmon, is looked for only where the plasmon lies under 5 eV.", "At 633 nm, depending on the polarisation, it reflects 60% across c and 54% along c, a contrast of 6 points.", "The absorption of a small sphere of it in water has no strong, clear peak between 0.5 and 5 eV, but rises to 83 μm² per μm³ by 5 eV. The sphere's plasmon needs ε₁ near −3.5 and a small ε₂.", "From 2.83 eV to 3.64 eV, ε₁ is negative for one polarisation and positive for another, and that is the widest of several such stretches. But to count as hyperbolic it has to be larger in size than ε₂ in both, and no such range is 0.05 eV wide. Within that stretch it comes nearest at 3.11 eV, where ε is −2.7 + 13i across c and 2.1 + 9.8i along c."]}, "run_times": {"this_property": ["r²SCAN single point with independent-particle optics (10 atoms, 324 k-points, 162-point k-mesh for the optics, 179 bands, k·p interpolation between the k-points): 2.8 min on 4 vCPUs (AMD EPYC)."]}}